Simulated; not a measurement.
{"subject": "A step of wet etching: the Sn–O bond of Sn(OH)–OSnOH, attacked in water by HF, with 3 further water molecules", "context": "The cluster is a free molecule that stands for one site of SnO, with no lattice to hold it. A metal starts with at most four neighbours here, fewer than it has in many solids, and so may react far more easily than its film. Its levels include its uptake of water, which is taken to be fast, so they aren't like for like with a nonmetal's. It can take up only the case's own few waters, which it shares with any second metal, so it may still have too few. The etchant is met in dilute HF. Clusters and etchants are crossed systematically, so this needn't be a workable etch, and one step's rate isn't a film's etch rate.", "cluster_smiles": "[OH][Sn][O:2][Sn:1][OH]", "etchant_smiles": "[FH:3]", "numbered_atoms": "1 is the centre, 2 leaves it, and 3 or an atom like it attacks. Protons on N, O, S and halogens are free to move, so the names are of the starting forms.", "total_charge": 0, "method": {"search": "A learned potential (OrbMol-v2), with a correction for the solvent that we fitted to DFT, searched at random for the complexes, intermediates and saddles, with protons passing directly or by way of the other molecules. It kept only paths on which the named etchant breaks the named bond, though a water may bind the centre too, and which leave the cluster's other bonds whole. So an attack by another of the molecules, on another bond or on a capping group may be faster. It also left out structures with a further bridge to a metal, which can be much lower. Most of that search ran on a quicker network that we taught to copy the potential, which then refined the lowest. A second search tried more of the waters on each metal, and other ways of sharing them and their protons, at the minima and saddles of the likelier paths, and a third did so again at those that then seemed to decide the barrier. DFT converged those that seemed clearly lower, and ωB97M-V chose among them. B3LYP-D4 binds each of a metal's ligands about 10 kJ/mol more weakly than ωB97M-V. That, and its liking for H₃O⁺, were then allowed for in choosing those forms, the paths and the side wells. All structures are closed shells, so no path by way of radicals, or of the solid's own electrons and holes, was searched.", "structures_and_vibrations": "B3LYP-D4 in PySCF, in a C-PCM continuum of water with SMD's radii (but at least 2 Å for metals), then converged the lowest candidates, followed each saddle downhill to both its ends by relaxations in short steps, and gave the vibrations, by differences of its forces. Its basis is def2-SVP on H to F, and def2-TZVP on heavier atoms without the main groups' f functions, with diffuse functions on N, chalcogens and halogens. Every structure, vibration and energy here is from DFT or beyond. ", "energies": "Final energies are single points by PySCF, in the def2-TZVPD basis with density fitting, in SMD's continuum of water at 25 °C, with SMD18's radii for Br and I and at least 2 Å for each metal. Elements past Kr have def2's scalar-relativistic core potentials, and there is no other relativity, no spin–orbit coupling and no counterpoise correction. The second continuum is C-PCM, with 1.2 times the van der Waals radii (1.32 Å for H, and at least 2.4 Å for metals) and no surface tensions. The values in a vacuum are on the same structures. There most ions with two or more negative charges don't bind their last electrons, which only the basis holds in. CCSD(T) is a composite estimate of its basis limit in a vacuum, with ωB97M-V's solvation energy added: Hartree–Fock in quadruple zeta, MP2's correlation extrapolated from triple and quadruple zeta (both by PySCF), and Psi4's DLPNO-CCSD(T) less its local MP2 in triple zeta, with its normal cut-offs, but for a tight one on pairs and looser ones on triples. The bases are jun-cc-pV(n+d)Z for H, B to F and Al to Cl, cc-pwCVnZ for the d block, and aug-cc-pwCVnZ less its highest diffuse shell for the heavier p block, with core potentials from Cu on. The d block's outer cores and the heavier p block's d shells are correlated, and other cores are frozen. On 14 small reactions of ours, the local approximation was 0.014 eV (0.6% of their mean size) from canonical CCSD(T) on average, and at most 0.04 eV (3%), and bound every complex a little too weakly.", "charges_and_bond_orders": "Charges, Wiberg's bond orders (both in intrinsic atomic orbitals) and frontier levels are ωB97M-V's in SMD. Atoms are numbered by their lines in that point's own structure, and angles are in degrees.", "free_energies": "A free energy adds to each method's energy the zero-point and thermal terms of a rigid rotor and harmonic oscillator, with Grimme's free-rotor entropy for soft modes, at 1 mol/L. Each state is the lowest arrangement that was found for it, with no symmetry number or entropy of conformers, so values are for one bond. Changes of conformer and of hydrogen bonds, the moves of protons away from an intermediate's centre or within the reactants' and products' complexes, and a metal's uptake of water are all taken to be fast.", "barriers_and_rates": "The barrier is the largest rise in free energy along the path, from the separate reactants, their complex, or any intermediate that is reached before that rise's top. B3LYP-D4, with estimated thermal terms, judges which minima off the path are so reached. But where such a minimum seemed deep enough to raise the barrier, and its way in lay within about 30 kJ/mol of that top, ωB97M-V at 25 °C settles it for all methods. Every method's barrier is along the path that is lowest by ωB97M-V, which needn't be its own lowest. Rates are Eyring's, with no tunnelling or recrossing. The continuum is that of pure water at 25 °C at every temperature, which is a rough stand-in for a hot or concentrated bath, and its own entropy is counted in the energy. Bringing molecules together costs a gas's entropy here, so a barrier from the separate reactants probably grows too fast with temperature, by roughly 15 kJ/mol in 100 K, and these rates give no reliable activation energy."}, "known_errors": "These calculations missed their check against measurements, in every method. On 31 measured rates of molecules in water, ωB97M-V's barriers are 13 kJ/mol (17%) off on average, which is over a hundredfold in rate. It orders 49 of 53 clearly different pairs of molecules' rates rightly, but its differences are about as far off as the measured ones are large. Against 19 etch rates of Si, Ge and their compounds, each taken as one site's barrier, it's 27 kJ/mol (30%) off, and orders only 16 of 21 clear pairs rightly, so it doesn't predict selectivities. Its 22 activation energies are 30 kJ/mol (51%) too low on average. No molecule tested an oxidation, fluoride's attack on Si, or any bond of Si or Ge but Si–O, and nothing tested HfO₂, ZrO₂, a low-k film or any III–V compound but AlN. For metals, ωB97M-V's barriers are 15 kJ/mol (29%) too low on average for eight exchanges on dissolved Al and Ga. Against nine etch rates of metals' oxides they are 44 (54%) too low, and order only 8 of 14 clear pairs rightly. In our own tests, three new searches in place of the one, with an earlier and less thorough way of following them up, moved 102 barriers by 4 kJ/mol (6%) on average, 13 of them by over 10, and by at most 26. Converging and vibrating the structures again in a triple-zeta basis on every atom moved 21 smaller cases' barriers by 1.2 kJ/mol (1.4%) on average, and by at most 4. The forces leave out the grid's response. Adding it, on a finer grid, moved 34 structures' free energies by 0.3 kJ/mol on average (0.4% of a typical barrier), and by at most 3.", "separate_reactants": {"about": "The zero of every level is the cluster alone at 1 mol/L, and the etchant together with its waters at 1 mol/L, each in the continuum. Its metal has taken up no more water there, so the other levels include any that it then binds.", "cluster": {"centre": "Sn4", "centre's_charge": 1.14, "centre's_neighbours": [{"atoms": "Sn4–O3", "group": "O(Sn), which leaves", "length_ang": 2.017, "bond_order": 0.79, "charge": -1.06, "hydrogen_bonds_accepted": 0}, {"atoms": "Sn4–O5", "group": "OH", "length_ang": 2.084, "bond_order": 0.65, "charge": -0.94, "hydrogen_bonds_accepted": 1, "angle_from_the_leaving_atom": 92}], "highest_filled_eV": -8.803, "lowest_empty_eV": 0.065}, "etchant_with_its_waters": {"molecules": "HF + 3 H₂O", "highest_filled_eV": -11.694}}, "mechanism": "binding first: the metal takes a new group, beside its waters or in place of one, and the bond breaks afterwards", "lowest_path_found": [{"point": "the reactants' complex", "molecules": "Sn₂H₇O₅⁺ + F⁻ + H₂O", "free_energy_at_25_C_kJ_per_mol": {"ωB97M-V": -86.6, "PBE0-D3(BJ)": -88.2, "r²SCAN-D4": -97.6, "LC-ωPBE-D3(BJ)": -92.7, "ωB97M-V in C-PCM": -98.3}, "energy_without_thermal_terms_by_ωB97M-V_kJ_per_mol": -146.4, "centre": "Sn4", "centre's_charge": 1.17, "centre's_neighbours": [{"atoms": "Sn4–O3", "group": "OH(Sn), which leaves", "length_ang": 2.148, "bond_order": 0.52, "charge": -0.86, "hydrogen_bonds_accepted": 0}, {"atoms": "Sn4–O5", "group": "OH₂", "length_ang": 2.193, "bond_order": 0.46, "charge": -0.78, "hydrogen_bonds_accepted": 0, "angle_from_the_leaving_atom": 85}, {"atoms": "Sn4–O8", "group": "OH₂", "length_ang": 2.231, "bond_order": 0.42, "charge": -0.77, "hydrogen_bonds_accepted": 0, "angle_from_the_leaving_atom": 85}]}, {"point": "saddle 1", "what": "Between the two ends of its descents, Sn4–F6 forms.", "unstable_mode_per_cm": "78i", "that_mode_mostly_changes": ["Sn4–F6"], "free_energy_at_25_C_kJ_per_mol": {"ωB97M-V": -75.8, "PBE0-D3(BJ)": -73.3, "r²SCAN-D4": -86.3, "LC-ωPBE-D3(BJ)": -78.5, "ωB97M-V in C-PCM": -91.9}, "energy_without_thermal_terms_by_ωB97M-V_kJ_per_mol": -138.1, "centre": "Sn4", "centre's_charge": 1.16, "centre's_neighbours": [{"atoms": "Sn4–O3", "group": "OH(Sn), which leaves", "length_ang": 2.186, "bond_order": 0.47, "charge": -0.87, "hydrogen_bonds_accepted": 0}, {"atoms": "Sn4–O5", "group": "OH₂", "length_ang": 2.233, "bond_order": 0.42, "charge": -0.76, "hydrogen_bonds_accepted": 0, "angle_from_the_leaving_atom": 83}, {"atoms": "Sn4–F6", "group": "F", "length_ang": 2.828, "bond_order": 0.12, "charge": -0.73, "hydrogen_bonds_accepted": 2, "angle_from_the_leaving_atom": 134}, {"atoms": "Sn4–O8", "group": "OH₂", "length_ang": 2.232, "bond_order": 0.41, "charge": -0.77, "hydrogen_bonds_accepted": 0, "angle_from_the_leaving_atom": 81}]}, {"point": "intermediate 1", "what": "an intermediate with the bond whole, and a new group other than water on the metal", "molecules": "Sn₂H₅O₄F + 2 H₂O", "free_energy_at_25_C_kJ_per_mol": {"ωB97M-V": -114.1, "PBE0-D3(BJ)": -109.3, "r²SCAN-D4": -119.6, "LC-ωPBE-D3(BJ)": -115.9, "ωB97M-V in C-PCM": -129.6}, "energy_without_thermal_terms_by_ωB97M-V_kJ_per_mol": -171.4, "centre": "Sn4", "centre's_charge": 1.14, "centre's_neighbours": [{"atoms": "Sn4–O3", "group": "OH(Sn), which leaves", "length_ang": 2.204, "bond_order": 0.45, "charge": -0.86, "hydrogen_bonds_accepted": 0}, {"atoms": "Sn4–O5", "group": "OH", "length_ang": 2.118, "bond_order": 0.57, "charge": -0.92, "hydrogen_bonds_accepted": 1, "angle_from_the_leaving_atom": 89}, {"atoms": "Sn4–F6", "group": "F", "length_ang": 2.091, "bond_order": 0.45, "charge": -0.68, "hydrogen_bonds_accepted": 1, "angle_from_the_leaving_atom": 86}]}, {"point": "held point 1", "what": "No lower saddle was found for this part, in which Sn4–O3 breaks. In its place this is the structure relaxed with O3–Sn4 held apart, from which DFT falls to the bonded side when it's let go.", "force_left_on_that_bond_eV_per_ang": 0.04, "free_energy_at_25_C_kJ_per_mol": {"ωB97M-V": -81.7, "PBE0-D3(BJ)": -75.9, "r²SCAN-D4": -86.8, "LC-ωPBE-D3(BJ)": -85.7, "ωB97M-V in C-PCM": -96.4}, "energy_without_thermal_terms_by_ωB97M-V_kJ_per_mol": -133.9, "centre": "Sn4", "centre's_charge": 1.16, "centre's_neighbours": [{"atoms": "Sn4–O3", "group": "OH(Sn), which leaves", "length_ang": 3.649, "bond_order": 0.03, "charge": -0.92, "hydrogen_bonds_accepted": 1}, {"atoms": "Sn4–O5", "group": "OH", "length_ang": 2.113, "bond_order": 0.57, "charge": -0.9, "hydrogen_bonds_accepted": 1, "angle_from_the_leaving_atom": 81}, {"atoms": "Sn4–F6", "group": "F", "length_ang": 2.07, "bond_order": 0.49, "charge": -0.71, "hydrogen_bonds_accepted": 0, "angle_from_the_leaving_atom": 152}, {"atoms": "Sn4–O9", "group": "OH₂", "length_ang": 2.302, "bond_order": 0.35, "charge": -0.74, "hydrogen_bonds_accepted": 1, "angle_from_the_leaving_atom": 69}]}, {"point": "the products' complex", "molecules": "SnH₄O₃ + SnH₃O₂F + H₂O", "free_energy_at_25_C_kJ_per_mol": {"ωB97M-V": -86.1, "PBE0-D3(BJ)": -83.2, "r²SCAN-D4": -96.9, "LC-ωPBE-D3(BJ)": -86.6, "ωB97M-V in C-PCM": -102.2}, "energy_without_thermal_terms_by_ωB97M-V_kJ_per_mol": -151.4, "centre": "Sn4", "centre's_charge": 1.16, "centre's_neighbours": [{"atoms": "Sn4–O3", "group": "OH(Sn), which leaves", "length_ang": 4.13, "bond_order": 0, "charge": -0.92, "hydrogen_bonds_accepted": 1}, {"atoms": "Sn4–O5", "group": "OH", "length_ang": 2.113, "bond_order": 0.58, "charge": -0.91, "hydrogen_bonds_accepted": 1}, {"atoms": "Sn4–F6", "group": "F", "length_ang": 2.097, "bond_order": 0.45, "charge": -0.67, "hydrogen_bonds_accepted": 1}, {"atoms": "Sn4–O8", "group": "OH₂", "length_ang": 2.247, "bond_order": 0.4, "charge": -0.76, "hydrogen_bonds_accepted": 0}]}], "barrier": {"at_25_C_kJ_per_mol": {"ωB97M-V": 32.4, "PBE0-D3(BJ)": 33.4, "r²SCAN-D4": 32.8, "LC-ωPBE-D3(BJ)": 30.2, "ωB97M-V in C-PCM": 33.3}, "range_over_the_methods_kJ_per_mol": 3.2, "that_range_as_percent_of_ωB97M-V's_barrier": 10, "by_ωB97M-V_it_runs": "from intermediate 1 to held point 1", "its_parts_by_ωB97M-V_kJ_per_mol": {"energy_in_a_vacuum": 59.9, "the_continuum": -22.4, "zero_point_energy": -6.7, "thermal_enthalpy": -0.5, "minus_T_times_entropy": 2.1}, "the_same_rise_by_the_structures'_B3LYP-D4_kJ_per_mol": 33.6}, "rates": [{"celsius": 25, "barrier_by_ωB97M-V_kJ_per_mol": 32.4, "log10_of_the_rate_per_second_with_1_mol_per_L_of_etchant": {"ωB97M-V": 7.1, "PBE0-D3(BJ)": 6.9, "r²SCAN-D4": 7.0, "LC-ωPBE-D3(BJ)": 7.5, "ωB97M-V in C-PCM": 7.0}}, {"celsius": 80, "barrier_by_ωB97M-V_kJ_per_mol": 32.9, "log10_of_the_rate_per_second_with_1_mol_per_L_of_etchant": {"ωB97M-V": 8.0, "PBE0-D3(BJ)": 7.9, "r²SCAN-D4": 7.9, "LC-ωPBE-D3(BJ)": 8.3, "ωB97M-V in C-PCM": 7.9}}], "net_reaction": {"about": "That bond's reaction with the neutral reagent, between separate molecules in the continuum with no explicit water, each at 1 mol/L but for water, which is pure. Against eight measured equilibria, ωB97M-V's net reactions are 28 kJ/mol (109%) too favourable for the four in which HF replaces a borate's OH, and 6 (47%) off on average for the rest. Against the NBS tables (Wagman et al., J. Phys. Chem. Ref. Data 11, Suppl. 2, 1982), ωB97M-V in SMD hydrates a lone HF 14 kJ/mol (43%) too weakly, and a water 4 kJ/mol (16%) too strongly, which by itself makes the side with HF too high.", "smiles": "F + [OH][Sn][O][Sn][OH] >> [OH][Sn][F] + [OH][Sn][OH]", "free_energy_at_25_C_kJ_per_mol": {"ωB97M-V": -56.8, "PBE0-D3(BJ)": -52.0, "r²SCAN-D4": -55.1, "LC-ωPBE-D3(BJ)": -56.0, "CCSD(T)": -45.9, "ωB97M-V in C-PCM": -39.9}, "energy_without_thermal_terms_by_ωB97M-V_kJ_per_mol": -45.4}, "starts_in_the_search": 10530, "doubts": ["Some of these results are doubtful; see the notes after them."], "series": ["M(OH)–OMOH, in which what changes is the element M", "Sn(OH)–OSnOH with each etchant"], "structures_ang": {"the separate cluster": ["O 0.228 0.685 1.716", "Sn 0.809 2.214 0.467", "O 0.469 1.234 -1.282", "Sn 0.005 -0.604 -1.969", "O -0.589 -1.250 -0.079", "H -0.844 -2.186 -0.047", "H -0.078 -0.093 1.194"], "the reactants' complex": ["O 1.990 1.192 0.668", "Sn 2.697 0.517 -1.211", "O 0.724 1.163 -2.049", "Sn -1.317 0.972 -1.408", "O -0.562 1.586 0.557", "F -1.717 0.505 2.427", "O -1.896 -1.821 1.413", "O -0.770 -1.128 -0.887", "O 1.775 -1.317 -0.669", "H -1.043 1.140 1.368", "H 0.443 1.439 0.655", "H -1.207 -1.442 -0.037", "H -1.879 -0.917 1.862", "H 2.441 2.005 0.945", "H 0.246 -1.251 -0.779", "H -2.832 -2.052 1.320", "H 0.799 1.462 -2.970", "H 2.108 -2.053 -1.205"], "saddle 1": ["O 1.939 1.404 0.264", "Sn 2.419 0.527 -1.614", "O 0.298 0.833 -2.211", "Sn -1.629 0.466 -1.247", "O -0.595 1.314 0.542", "F -2.522 -1.300 0.773", "O -1.538 0.028 2.684", "O -0.710 -1.544 -0.933", "O 1.810 -1.281 -0.677", "H -0.847 0.894 1.414", "H 0.432 1.358 0.477", "H -1.234 -1.769 -0.115", "H -1.965 -0.581 1.999", "H 2.245 2.323 0.322", "H 0.303 -1.504 -0.755", "H -0.884 -0.517 3.146", "H 0.223 1.399 -2.997", "H 2.257 -2.047 -1.072"], "intermediate 1": ["O -1.416 -0.519 -1.100", "Sn 0.137 -1.910 -1.148", "O -0.454 -2.579 0.840", "Sn -1.052 -1.567 2.703", "O 0.442 -0.112 2.330", "F -2.296 -0.399 1.494", "O 1.783 1.798 -1.351", "O 1.500 -0.506 0.011", "O -0.800 1.822 -2.163", "H -1.778 -0.407 -0.193", "H 1.099 -0.079 3.043", "H -0.298 -3.529 0.973", "H 0.841 1.909 -1.651", "H 1.963 2.562 -0.783", "H 1.642 0.368 -0.452", "H 1.120 -0.303 0.936", "H -1.352 2.499 -1.745", "H -1.082 0.952 -1.744"], "held point 1": ["O -0.050 -1.442 1.079", "Sn -0.367 0.001 2.589", "O -1.543 0.975 1.158", "Sn 0.266 1.083 -2.009", "O 1.924 1.015 -0.701", "F 1.377 0.186 -3.508", "O 1.402 1.260 1.786", "O -3.005 -0.382 -0.668", "O -0.241 -1.082 -1.414", "H -0.126 -1.266 -0.397", "H 2.494 0.243 -0.851", "H -2.293 -0.830 -1.156", "H 1.632 1.141 0.786", "H 2.229 1.138 2.280", "H 0.504 -2.184 1.366", "H -2.508 0.131 0.023", "H 0.297 -1.737 -1.887", "H -1.992 1.752 1.525"], "the products' complex": ["O -1.563 0.101 1.249", "Sn -2.126 -1.286 -0.281", "O -0.427 -2.444 0.247", "Sn 2.708 0.240 0.393", "O 1.718 -0.381 -1.367", "F 1.692 2.074 0.404", "O -0.810 0.038 -1.608", "O 0.960 -0.675 1.468", "O -0.916 2.340 -0.136", "H -2.164 0.084 2.010", "H 2.242 -0.225 -2.169", "H -0.129 -3.040 -0.458", "H 0.192 -0.165 -1.544", "H -0.883 0.968 -1.266", "H 0.600 -1.492 0.974", "H 0.107 -0.150 1.536", "H 0.053 2.348 0.043", "H -1.252 1.664 0.504"]}, "notes_on_the_results": {"doubts": ["The highest point of the climb is held point 1, and no saddle, so the barrier is only a rough one."]}, "run_times": ["search by a learned potential (OrbMol-v2) plus a model of solvation, 5 runs (11 to 18 atoms): 125 to 670 s each on 16 vCPUs (AMD EPYC, Intel Xeon).", "convergence of saddles, with the descents to their ends, by B3LYP-D4 in C-PCM water, in PySCF, 4 runs (18 atoms): 414 to 524 s each on 8 vCPUs (AMD EPYC, Intel Xeon).", "relaxation of the lowest candidates by B3LYP-D4 in C-PCM water, in PySCF, 3 runs (18 atoms): 267 to 315 s each on 8 vCPUs (AMD EPYC, Intel Xeon).", "vibrations by B3LYP-D4 in C-PCM water, in PySCF, 5 runs (18 atoms): 332 to 443 s each on 16 vCPUs (AMD EPYC, Intel Xeon).", "def2-TZVPD single points in PySCF, in four functionals in SMD water, and in ωB97M-V also in C-PCM and a vacuum, 11 runs (2 to 18 atoms): 11 to 571 s each on 4 vCPUs (AMD EPYC, Intel Xeon).", "search by a learned potential (OrbMol-v2) plus a model of solvation, 4 runs (2 to 7 atoms): 11 to 157 s each on 4 vCPUs (AMD EPYC).", "relaxation of the lowest candidates by B3LYP-D4 in C-PCM water, in PySCF, 9 runs (2 to 11 atoms): 12 to 117 s each on 4 vCPUs (AMD EPYC, Intel Xeon).", "vibrations by B3LYP-D4 in C-PCM water, in PySCF, 6 runs (2 to 11 atoms): 7 to 125 s each on 4 vCPUs (AMD EPYC, Intel Xeon)."]}